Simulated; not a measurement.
{"formula": "Li3VSiO4(CO3)", "space_group": "P2_1/m", "property": "effective masses", "method": {"name": "r²SCAN+U without spin–orbit coupling or phonons, as the bare bands' conductivity masses, averaged over each edge's carriers at 300 K", "program": "The DFT code and BoltzTraP2 26.3.1"}, "notes": ["A carrier's mass is the harmonic mean over directions.", "The distance to the next band is the least at one k-point, among the states within 0.1 eV of the edge.", "The masses are averaged over magnetic domains.", "The moments are held in their order, which a real crystal may have lost at 300 K. Another order, even of nearly the same energy, can halve or double a heavy mass.", "Values are capped at 50 mₑ. A heavier mass is only rough, and the interpolation's noise can make it far too light.", "These masses can depend strongly on the U, and with the same U two codes differed by a quarter in one of our tests. Real carriers in such a crystal may hop as small polarons, which are left out.", "The remaining notes are on the crystal's structure and ground state.", "In our tests on oxides, the gap in r²SCAN with a U missed measured ones by 0.5 eV on average, and was about as often too wide as too narrow.", "r²SCAN+U can choose the wrong magnetic order, or give one to a crystal that really has none."], "caution": "Some of these results are doubtful; see the notes after them.", "values": {"electron_mass_mₑ": "over 50", "electron_masses_by_direction_mₑ": {"along [10−1]": "over 50", "along b": "over 50", "at 27° from [101]": "over 50"}, "electron_density_of_states_mass_mₑ": 30, "effective_density_of_conduction_states_at_300_K_per_cm3": 4.2e+21, "distance_to_the_next_conduction_band_of_its_spin_eV": 0.0, "hole_mass_mₑ": "over 50", "hole_masses_by_direction_mₑ": {"at 19° from the normal to the ab plane": "over 50", "along b": "over 50", "at 19° from a": "over 50"}, "hole_density_of_states_mass_mₑ": 21, "effective_density_of_valence_states_at_300_K_per_cm3": 2.4e+21, "distance_to_the_next_valence_band_of_its_spin_eV": 0.08}, "structure": {"cell": {"a": 4.958, "b": 6.378, "c": 8.312, "beta": 94.91}, "sites": [["Li", "2e", 0.2178, 0.25, 0.11], ["Li", "4f", 0.2515, 0.533, 0.712], ["V", "2e", 0.8091, 0.25, 0.6797], ["Si", "2e", 0.286, 0.25, 0.4192], ["C", "2e", 0.6944, 0.25, 0.9676], ["O", "2e", 0.163, 0.25, 0.5933], ["O", "2e", 0.5147, 0.25, 0.8449], ["O", "2e", 0.6156, 0.25, 0.4477], ["O", "2e", 0.625, 0.25, 0.1117], ["O", "2e", 0.9434, 0.25, 0.9343], ["O", "4f", 0.1783, 0.0549, 0.3033]], "relaxed_in": "r²SCAN+U (U = 1 eV on V)", "starting_structure": "a calculated one from the Materials Project"}, "ground_state": {"method": "r²SCAN+U", "program": "dft", "energy_above_hull_meV_per_atom": 46, "magnetic_order": "antiferromagnetic"}, "notes_on_the_results": {"notes": ["Electrons: 170 mₑ along [10−1], 170 along b and 1100 at 27° from [101], with a harmonic mean of 230. Their density-of-states mass, with all bands and valleys, is 30.2 mₑ. At the edge's own wavevector, the next band of its spin lies 0.03 eV higher. Among the states within 0.1 eV of the edge, that vertical distance falls to zero.", "Holes: 74 mₑ at 19° from the normal to the ab plane, 130 along b and 330 at 19° from a, with a harmonic mean of 120. Their density-of-states mass, with all bands and valleys, is 21.2 mₑ. At the edge's own wavevector, the next band of its spin lies 0.13 eV lower. Among the states within 0.1 eV of the edge, that vertical distance falls to about 0.08 eV.", "The gap of these bands, 1.82 eV, is well under HSE06's, 3.42, but HSE06 can overstate the gaps of such compounds, so either may be the nearer.", "The magnetic cell is twice as large as the crystal's primitive cell. That folds the bands, so the next band can be the same one, brought from another wavevector.", "A check of the slopes at some points suggests that the interpolation makes the electrons about 10% too heavy."], "on_the_method": {"known_error": "We have no test on magnets or on bands as narrow as its electrons' and holes', whose masses depend strongly on the functional and the U, and whose real carriers often hop as small polarons."}}, "run_times": {"this_property": ["r²SCAN+U single point with band energies, 5 runs (52 atoms, 80 k-points, spin-polarised): from 84 s (bands at 2 k-points) to 4.5 min (bands at 320 k-points) on 16 vCPUs (Intel Xeon), summing to 14 min.", "BoltzTraP2, band interpolation and Boltzmann transport (52 atoms, 12 bands, 63 irreducible k-points): 6 s on 4 vCPUs (AMD EPYC).", "Together these used 3.8 vCPU-hours."]}}